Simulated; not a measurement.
{"formula": "Li2PbMgCl6", "space_group": "R3", "property": "orbital make-up of the electronic states", "method": {"name": "r²SCAN, with Löwdin's projections of the states", "program": "our DFT code", "known_error": "In our tests on 61 crystals, our DFT code and VASP agreed within 0.05 eV on a centre and 1 point on a share nine times in ten, but another choice of orbitals often changes a share by 10 to 60% of itself, and typically moves a centre by 0.1 eV, or by 0.3 for an early metal's d and 0.7 for a metal's p."}, "notes": ["Our DFT code projects the states on free atoms' orbitals, made orthogonal by Löwdin's method, and our own script averages over energy, so counts and shares are approximate.", "A shell's centre is the mean energy of the middle 80% of its filled states, over all its element's atoms, and its marks are the means around their 10% and 90% points. Its count includes its share of the bonds, so a formally empty shell has one too.", "Energies are from the valence-band top, and states are counted down to −17 eV. A shell may have gaps between its marks, so its centre is a mean and needn't be a level. Weight in a distant band can pull a mark far out, and the centre too.", "The shares of the highest filled and the lowest empty state are means over any states that are degenerate with them. Those within 0.3 eV can differ, since a flatter band nearby can outweigh that state.", "The rest of the states lies in shells that aren't named, such as most elements' outer s, or in no orbital, as between the atoms. Most metals' empty p shells aren't projected on, so their neighbours' counts and shares take in part of that weight.", "These states are calculated without spin–orbit coupling, which would split Pb 6p.", "The remaining notes are on the crystal's structure and ground state.", "Without spin–orbit coupling, the gap in r²SCAN of a halide of Tl or Pb is typically about 10% too narrow.", "With spin–orbit coupling a gap in r²SCAN is usually too narrow, so it needn't be nearer the real one than the gap without."], "structure": {"cell": {"a": 6.596, "c": 18.083}, "sites": [["Li", "3a", 0, 0, 0], ["Li", "3a", 0, 0, 0.4904], ["Pb", "3a", 0, 0, 0.1999], ["Mg", "3a", 0, 0, 0.6893], ["Cl", "9b", 0.0002, 0.3353, 0.4245], ["Cl", "9b", 0.0174, 0.6186, 0.2661]], "relaxed_in": "r²SCAN", "starting_structure": "a calculated one from the Alexandria database"}, "values": {"filled_shells": {"Pb 6s": {"electrons_per_atom": 2.0, "centre_eV": -5.73, "lower_mark_eV": -7.2, "upper_mark_eV": -0.1}, "Pb 6p": {"electrons_per_atom": 1.2, "centre_eV": null, "lower_mark_eV": null, "upper_mark_eV": -1.6}, "Cl 3p": {"electrons_per_atom": 5.7, "centre_eV": -1.76, "lower_mark_eV": -3.2, "upper_mark_eV": -0.7}}, "shares_within_0.3_eV_of_the_valence_band_top_percent": {"Cl 3p": 82, "Pb 6s": 17, "the rest": 1}, "shares_within_0.3_eV_of_the_conduction_band_bottom_percent": {"Pb 6p": 72, "Cl 3p": 13, "the rest": 14}, "shares_of_the_highest_filled_state_percent": {"Cl 3p": 84, "Pb 6s": 14, "the rest": 1}, "shares_of_the_lowest_empty_state_percent": {"Pb 6p": 71, "Cl 3p": 11, "the rest": 18}}, "ground_state": {"method": "r²SCAN", "program": "our DFT code", "energy_above_hull_meV_per_atom": 42, "magnetic_order": "none"}, "notes_on_the_results": {"notes": ["Part of Pb 6p lies far down, among the s bands, which pull its lower mark down to −14.0 eV, and can pull its centre too, which comes out at −4.31 eV, so neither is given as a value."]}, "run_times": {"this_property": ["Our DFT code, r²SCAN single point with density of states (10 atoms, 5×5×5 k-mesh, 10×10×10 k-mesh for the density of states): 47 s on 16 vCPUs (Intel Xeon)."]}}